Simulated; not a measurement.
{"reaction": "RhCl → Rh + Cl", "what": "Loss of Cl from rhodium monochloride as a radical, in the gas", "about": "Each species is calculated as one uncharged molecule in vacuum, in its lowest form found, whatever its form in a real solid, liquid or vapour. Molecules are chosen to fill series, and some have never been made.", "series": ["Loss of Cl from MCl as a radical, in the gas", "Loss of X from RhX as a radical, in the gas", "Loss of Cl from RhClₙ as a radical, in the gas"], "method": {"program": "The DFT code, in Gaussian basis sets, with all electrons and scalar relativity (X2C).", "structures": "Shapes, conformers and spins were searched with the learned potential OrbMol-v2. The lowest few of each spin were then relaxed in PBE0-D3(BJ), which also gave the harmonic vibrations. That used x2c-TZVPPall on C and H, and the energies' basis on other atoms.", "energies": "Single points on those structures, each with a search for lower electronic states, in x2c-TZVPPall (quadruple zeta from K on) with added diffuse functions, and with no counterpoise correction. Open shells are unrestricted, and so is a singlet where that lowers it. Each species has the spin that is lowest in ωB97M-V, which is the main method. ωB97M(2) is a double hybrid. Its second-order term can fail badly for a partly filled d shell, above all in the first row.", "CCSD(T)": "On restricted Hartree–Fock orbitals, in x2c-TZVPPall, plus MP2's change on going to x2c-QZVPPall with added diffuse functions. Hf to Hg instead have cc-pwCVTZ-PP and cc-pwCVQZ-PP, with core potentials. The valence is correlated, with any shells just under it, and the rest is frozen. It isn't extrapolated to a complete basis.", "thermal_terms": "An ideal gas at 1 bar, of rigid rotors with PBE0-D3(BJ)'s unscaled harmonic vibrations. The entropy of modes under about 100 cm⁻¹ is damped by Grimme's formula. Only one conformer counts, so entropies and free energies of floppy molecules are rough. All the methods share these terms, and the spin–orbit shift.", "charges_and_bond_orders": "Intrinsic charges and spin populations come from the DFT code's own form of intrinsic atomic orbitals, and bond orders are Wiberg–Mayer indices in similar orbitals.", "spin_orbit_coupling": "Only degenerate radicals' first-order lowering is counted, from their PBE0 orbitals, or for a free atom from the DFT code's built-in PBE atom."}, "check_against_measurements": "This reaction counts as unchecked, as the check had too few cases like it. On 30 measured transition metals' bond enthalpies (nearly all to F, Cl or methyl, and none of them to Zr or Hf), ωB97M-V is off by a mean of 18 kJ/mol (4.8%), and passes the marks that were set beforehand.", "check_of_the_search": "Of 139 random reactions that were searched again, with 2.5 times the effort and other random starts, 0 of 263 species and 2 of 32 saddles came out over 4 kJ/mol lower. The largest fall in a barrier was 41 kJ/mol (13%). The reaction enthalpies moved by a mean of 0.1 kJ/mol (0.04%). That leaves out 1 whose repeat hadn't ended.", "doubts": ["RhCl has a degenerate ground state, whose spin–orbit lowering (about 14 kJ/mol to first order) is treated only roughly, and may be missed in part or wholly. Every method shares that error.", "Rh has a degenerate ground state, whose spin–orbit lowering (about 13 kJ/mol to first order) is treated only roughly, and may be missed in part or wholly. Every method shares that error.", "Some of these results are doubtful; see the notes after them."], "products_less_reactants": {"enthalpy_at_298_K_kJ_per_mol": {"ωB97M-V": 363.0, "PBE0-D3(BJ)": 374.1, "r²SCAN-D4": 388.7, "ωB97M(2)": 371.5, "CCSD(T)": 381.6}, "agreement": "The 5 values agree on its sign. They span 26 kJ/mol, or 7% of ωB97M-V's.", "its_parts_kJ_per_mol": {"ωB97M-V electronic energy": 365.2, "spin–orbit shift": -2.9, "PBE0-D3(BJ) zero-point energy": -2.1, "heating to 298 K": 2.8}, "PBE0-D3(BJ)_entropy_at_298_K_J_per_mol_K": 96, "ωB97M-V_Gibbs_energy_at_1_bar_kJ_per_mol": {"298 K": 335, "500 K": 315, "700 K": 295}, "D3(BJ)_dispersion's_part_of_PBE0's_value_kJ_per_mol": 3.7}, "the_broken_bond_in_PBE0-D3(BJ)": {"ligand": "Cl", "distances_Å": {"Rh–Cl": 2.256}, "bond_order": 0.77, "relaxed_force_constant_N_per_m": 198, "ligand's_intrinsic_charge_e": -0.54, "ligand's_Bader_charge_e": -0.55, "electronic_energy_to_part_the_unrelaxed_fragments_kJ_per_mol": 376, "their_relaxation_afterwards_kJ_per_mol": {"the rest": 0, "the ligand": 0}}, "ceilings_on_the_rate": {"method": "A rough ceiling, as no path was searched: the equilibrium constant, times the rate at which the two products would rejoin if every collision of hard spheres 5 Å across did so, and at most kT/h. A barrier to rejoining, a change of spin or the need to line up makes the real rate lower, perhaps by powers of ten. It's the forward rate alone, in the high-pressure limit, so a small molecule at a reactor's pressure can be far slower, and a surface far faster. The rates aren't checked against measurements, and an error of 10 kJ/mol changes one 8-fold at 300 °C. The methods share their entropies, whose error can be tenfold too, and isn't in the spread.", "200 °C": {"log10_of_the_rate_per_s": {"ωB97M-V": -25.2, "PBE0-D3(BJ)": -26.4, "r²SCAN-D4": -28.0, "ωB97M(2)": -26.1, "CCSD(T)": -27.2}, "spread_across_methods_in_powers_of_ten": 2.8, "in_ωB97M-V": {"set_by": "the products' parting", "ΔH_kJ_per_mol": 364, "log10_of_the_prefactor_of_exp(−ΔH/RT)_per_s": 15.0}}, "300 °C": {"log10_of_the_rate_per_s": {"ωB97M-V": -18.2, "PBE0-D3(BJ)": -19.2, "r²SCAN-D4": -20.6, "ωB97M(2)": -19.0, "CCSD(T)": -19.9}, "spread_across_methods_in_powers_of_ten": 2.3, "in_ωB97M-V": {"set_by": "the products' parting", "ΔH_kJ_per_mol": 364, "log10_of_the_prefactor_of_exp(−ΔH/RT)_per_s": 15.0}}, "400 °C": {"log10_of_the_rate_per_s": {"ωB97M-V": -13.3, "PBE0-D3(BJ)": -14.2, "r²SCAN-D4": -15.3, "ωB97M(2)": -14.0, "CCSD(T)": -14.8}, "spread_across_methods_in_powers_of_ten": 2.0, "in_ωB97M-V": {"set_by": "the products' parting", "ΔH_kJ_per_mol": 364, "log10_of_the_prefactor_of_exp(−ΔH/RT)_per_s": 15.0}}}, "species": [{"species": "RhCl", "name": "rhodium monochloride", "formula": "ClRh", "spin": "triplet", "⟨S²⟩_in_ωB97M-V": 2.003, "spins_tried": ["singlet", "triplet", "quintet"], "electronic_energies_of_other_low_spins_over_this_one_kJ_per_mol": {"broken-symmetry singlet (a mixture of spins, with ⟨S²⟩ = 0.87 in ωB97M-V)": {"ωB97M-V": 24.2, "PBE0-D3(BJ)": 27.8, "r²SCAN-D4": 34.1, "ωB97M(2)": 26.7}}, "starts_relaxed": {"by the learned potential": 26, "by DFT, until clearly higher": 3}, "in_PBE0-D3(BJ)": {"bonds_to_the_centre": [{"ligand": "Cl", "count": 1, "distances_Å": {"Rh–Cl": 2.256}, "bond_order": 0.77, "relaxed_force_constant_N_per_m": 198, "ligand's_intrinsic_charge_e": -0.54}], "centre's_charge_e": {"intrinsic": 0.54, "Bader": 0.55}, "centre's_intrinsic_spin_population": 1.95, "dipole_moment_D": 5.04, "highest_filled_level_eV": -6.71, "orbital_gap_eV": 3.44, "zero_point_energy_kJ_per_mol": 2.1, "entropy_at_298_K_J_per_mol_K": 251, "strongest_harmonic_infrared_bands_[cm⁻¹,km/mol]": [[357, 28]], "atoms_Å": "Rh 0.000 0.000 0.000; Cl -1.455 -1.670 -0.430"}}, {"species": "Rh", "name": "rhodium atom", "formula": "Rh", "spin": "doublet", "⟨S²⟩_in_ωB97M-V": 0.851, "spins_tried": ["doublet", "quartet"], "electronic_energies_of_other_low_spins_over_this_one_kJ_per_mol": {"quartet": {"ωB97M-V": 2.3, "PBE0-D3(BJ)": -29.0, "r²SCAN-D4": -37.9, "ωB97M(2)": -24.1}}, "in_PBE0-D3(BJ)": {"centre's_intrinsic_spin_population": 1.0, "dipole_moment_D": 0.0, "highest_filled_level_eV": -5.28, "orbital_gap_eV": 3.01, "zero_point_energy_kJ_per_mol": 0.0, "entropy_at_298_K_J_per_mol_K": 182, "atoms_Å": "Rh 0.000 0.000 0.000"}}, {"species": "Cl", "name": "chlorine atom", "formula": "Cl", "smiles": "[Cl]", "spin": "doublet", "⟨S²⟩_in_ωB97M-V": 0.752}], "notes_on_the_results": {"doubts": ["In ωB97M-V, Rh is a mixture of spins (⟨S²⟩ is 0.85, against 0.75 for a pure doublet), and its energy isn't corrected for that.", "The methods disagree on the spin of Rh: the quartet is lower in PBE0-D3(BJ) and r²SCAN-D4 and ωB97M(2). Every value is for the doublet.", "The DFT code warned of Rh in CCSD(T) (excited root, other roots), so that method's value is less sure."]}, "run_times": ["search over shapes, conformers and spins, with the learned potential OrbMol-v2 (2 atoms): 11 s on 4 vCPUs (Intel Xeon).", "PBE0-D3(BJ) relaxations and vibrations, in the DFT code, 3 runs (1 to 2 atoms): 5 to 154 s each on 4 vCPUs (AMD EPYC, Intel Xeon).", "single points in four functionals, with PBE0's charges and bond orders, in the DFT code, 5 runs (1 to 2 atoms): 7 to 103 s each on 4 vCPUs (AMD EPYC, Intel Xeon).", "PBE0 single points without and with spin–orbit coupling, in the DFT code, 3 runs (1 to 2 atoms): 3 to 30 s each on 4 vCPUs (AMD EPYC).", "CCSD(T) in a triple-zeta basis, and MP2 in a quadruple-zeta one, in the DFT code, 3 runs (1 to 2 atoms): 4 to 77 s each on 4 vCPUs (AMD EPYC).", "PBE0-D3(BJ) single points of the two unrelaxed fragments, in the DFT code (1 atoms): 12 s on 4 vCPUs (AMD EPYC)."]}